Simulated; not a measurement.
{"formula": "Rb2KCoF6", "space_group": "C2/m", "property": "effective masses", "method": {"name": "r²SCAN+U without spin–orbit coupling or phonons, as the bare bands' conductivity masses, averaged over each edge's carriers at 300 K", "program": "The DFT code and BoltzTraP2 26.3.1"}, "notes": ["A carrier's mass is the harmonic mean over directions.", "The distance to the next band is the least at one k-point, among the states within 0.1 eV of the edge.", "The moments are held in their order, which a real crystal may have lost at 300 K. Another order, even of nearly the same energy, can halve or double a heavy mass.", "Values are capped at 50 mₑ. A heavier mass is only rough, and the interpolation's noise can make it far too light.", "These masses can depend strongly on the U, and with the same U two codes differed by a quarter in one of our tests. Real carriers in such a crystal may hop as small polarons, which are left out.", "The remaining notes are on the crystal's structure and ground state.", "In our tests on five chlorides and bromides, the gap in r²SCAN with a U was up to 1.5 eV too narrow. We have tested no fluoride, whose gap may be several eV too narrow.", "r²SCAN+U can choose the wrong magnetic order, or give one to a crystal that really has none.", "With a U, an order of the d orbitals can distort a crystal far more than it really does."], "caution": "Some of these results are doubtful; see the notes after them.", "structure": {"cell": {"a": 10.757, "b": 6.196, "c": 6.255, "beta": 124.67}, "sites": [["Rb", "4i", 0.2477, 0, 0.7454], ["K", "2a", 0, 0, 0], ["Co", "2d", 0, 0.5, 0.5], ["F", "4i", 0.2831, 0, 0.2382], ["F", "8j", 0.0243, 0.2792, 0.3137]], "relaxed_in": "r²SCAN+U (U = 2.3 eV on Co)", "starting_structure": "a calculated one from the Materials Project"}, "values": {"electron_mass_mₑ": "over 50", "electron_masses_by_direction_mₑ": {"along b": "over 50", "at 20° from the normal to the ab plane": "over 50", "at 20° from a": "over 50"}, "electron_density_of_states_mass_mₑ": 25, "effective_density_of_conduction_states_at_300_K_per_cm3": 3.1e+21, "distance_to_the_next_conduction_band_of_its_spin_eV": 0.18, "hole_mass_mₑ": "over 50", "hole_masses_by_direction_mₑ": {"at 27° from the normal to the ab plane": "over 50", "along b": "over 50", "at 7° from [10−1]": "over 50"}, "hole_density_of_states_mass_mₑ": 27, "effective_density_of_valence_states_at_300_K_per_cm3": 3.4e+21, "distance_to_the_next_valence_band_of_its_spin_eV": 0.04}, "ground_state": {"method": "r²SCAN+U", "program": "dft", "energy_above_hull_meV_per_atom": 0, "magnetic_order": "antiferromagnetic"}, "notes_on_the_results": {"notes": ["Electrons: 60 mₑ along b, 980 at 20° from the normal to the ab plane and 58000 at 20° from a, with a harmonic mean of 170. Their density-of-states mass, with all bands and valleys, is 24.8 mₑ. At the edge's own wavevector, the next band of its spin lies 0.24 eV higher. Among the states within 0.1 eV of the edge, that vertical distance falls to about 0.18 eV.", "Holes: 150 mₑ at 27° from the normal to the ab plane, 380 along b and 830 at 7° from [10−1], with a harmonic mean of 290. Their density-of-states mass, with all bands and valleys, is 26.6 mₑ. At the edge's own wavevector, the next band of its spin lies 0.13 eV lower. Among the states within 0.1 eV of the edge, that vertical distance falls to about 0.04 eV.", "The magnetic cell is twice as large as the crystal's primitive cell. That folds the bands, so the next band can be the same one, brought from another wavevector.", "The remaining notes are on the crystal's structure and ground state.", "The crystal's relaxation began in space group Fm-3m with 10 atoms in the primitive cell, and didn't keep that symmetry.", "Against the structure on which the magnetic orders were first compared, the lowest one's relaxation strains the crystal by up to 1.1% and shifts atoms by up to 0.28 Å."], "on_the_method": {"known_error": "We have no test on magnets or on bands as narrow as its electrons' and holes', whose masses depend strongly on the functional and the U, and whose real carriers often hop as small polarons."}}, "run_times": {"this_property": ["r²SCAN+U single point with band energies, 4 runs (20 atoms, 108 k-points, spin-polarised): from 25 s (bands at 57 k-points) to 90 s (bands at 320 k-points) on 16 vCPUs (AMD EPYC), summing to 3.6 min.", "BoltzTraP2, band interpolation and Boltzmann transport (20 atoms, 10 bands, 57 irreducible k-points): 7 s on 4 vCPUs (AMD EPYC).", "Together these used 58 vCPU-minutes."]}}